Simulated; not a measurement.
{"formula": "GaAl2Te3", "space_group": "C2/m", "property": "effective masses", "method": {"name": "r²SCAN+rVV10 without spin–orbit coupling or phonons, as the bare bands' conductivity masses, averaged over each edge's carriers at 300 K", "program": "The DFT code and BoltzTraP2 26.3.1", "known_error": "In our tests against HSE06 with spin–orbit coupling, r²SCAN's mean masses were 8% off for the electrons of 12 semiconductors and 13% off for the holes of nine, which were mostly too light."}, "notes": ["A carrier's mass is the harmonic mean over directions.", "The distance to the next band is the least at one k-point, among the states within 0.1 eV of the edge.", "Spin–orbit coupling on its heavy atoms can change the masses markedly.", "Coordinates of k are in the reciprocal axes of the conventional cell.", "The remaining notes are on the crystal's structure and ground state.", "The gap in r²SCAN+rVV10 is typically 20 to 30% too narrow, by our tests."], "caution": "The crystal's structure or ground state is in some doubt; see the notes after the results.", "values": {"electron_mass_mₑ": 0.3, "electron_masses_by_direction_mₑ": {"along b": 0.2, "at 19° from [101]": 0.32, "at 10° from [10−1]": 0.59}, "electron_mass_within_layers_mₑ": 0.24, "electron_density_of_states_mass_mₑ": 0.49, "effective_density_of_conduction_states_at_300_K_per_cm3": 8.7e+18, "conduction_bottom_at": "near k = (0.64, 0, 0.21)", "distance_to_the_next_conduction_band_eV": 0.44, "hole_mass_mₑ": 1.0, "hole_masses_by_direction_mₑ": {"at 6° from a": 0.48, "along b": 1.4, "at 6° from the normal to the ab plane": 4.9}, "hole_mass_within_layers_mₑ": 1.3, "hole_density_of_states_mass_mₑ": 2.1, "effective_density_of_valence_states_at_300_K_per_cm3": 7.9e+19, "valence_top_at": "near k = (0.83, 0, 0)", "distance_to_the_next_valence_band_eV": 0.11}, "structure": {"cell": {"a": 17.944, "b": 4.093, "c": 10.714, "beta": 107.78}, "sites": [["Ga", "4i", 0.0635, 0, 0.0833], ["Al", "4i", 0.2565, 0, 0.6974], ["Al", "4i", 0.3602, 0, 0.5807], ["Te", "4i", 0.0433, 0, 0.3218], ["Te", "4i", 0.3425, 0, 0.3251], ["Te", "4i", 0.3469, 0, 0.9466]], "relaxed_in": "r²SCAN+rVV10", "starting_structure": "a calculated one from the Open Quantum Materials Database"}, "ground_state": {"method": "r²SCAN+rVV10", "program": "dft", "energy_above_hull_meV_per_atom": 10, "magnetic_order": "none"}, "notes_on_the_results": {"notes": ["The remaining notes are on the crystal's structure and ground state.", "Another structure of this formula, one from OQMD in space group C2/m too but with its atoms arranged differently, lies 10 meV per atom below the crystal."]}, "run_times": {"this_property": ["r²SCAN+rVV10 single point with band energies, 6 runs (12 atoms, 36 k-points): from 9 s (bands at 43 k-points) to 19 s (bands at 320 k-points) on 16 vCPUs (AMD EPYC), summing to 91 s.", "r²SCAN+rVV10 single point with band energies (12 atoms, 36 k-points, bands at 2 k-points): 12 s on 4 vCPUs (AMD EPYC).", "BoltzTraP2, band interpolation and Boltzmann transport (12 atoms, 6 bands, 790 irreducible k-points): 31 s on 4 vCPUs (AMD EPYC).", "Together these used 27 vCPU-minutes."]}}